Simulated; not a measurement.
{"formula": "RbAuPuS3", "space_group": "Cmcm", "property": "effective masses", "method": {"name": "r²SCAN+rVV10 without spin–orbit coupling or phonons, as the bare bands' conductivity masses, averaged over each edge's carriers at 300 K", "program": "The DFT code and BoltzTraP2 26.3.1", "known_error": "We have no test on magnets or on bands as narrow as its electrons', whose masses depend strongly on the functional, and whose real carriers often hop as small polarons."}, "notes": ["A carrier's mass is the harmonic mean over directions.", "The distance to the next band is the least at one k-point, among the states within 0.1 eV of the edge.", "The moments are held in their order, which a real crystal may have lost at 300 K. Another order, even of nearly the same energy, can halve or double a heavy mass.", "Values are capped at 50 mₑ. A heavier mass is only rough, and the interpolation's noise can make it far too light.", "In reality an actinide's 5f bands are much changed by spin–orbit coupling and by correlation, which are left out, so the figures for any edge that is made of them are only a rough guide.", "The remaining notes are on the crystal's structure and ground state.", "A partly filled 5f shell has several states in r²SCAN, and a calculation can end in one that is up to 0.1 eV per atom above the lowest, with another gap and another ranking of the magnetic orders.", "r²SCAN puts the filled 5f levels of plutonium too high and the empty ones too low, so the real gap may be much wider than r²SCAN's.", "r²SCAN+rVV10 can choose the wrong magnetic order, or give one to a crystal that really has none."], "caution": "Some of these results are doubtful; see the notes after them.", "values": {"electron_mass_mₑ": 6.1, "electron_masses_by_direction_mₑ": {"along a": 2.6, "along c": 9.2, "along b": "over 50"}, "electron_density_of_states_mass_mₑ": 5.7, "effective_density_of_conduction_states_at_300_K_per_cm3": 3.4e+20, "distance_to_the_next_conduction_band_of_its_spin_eV": 0.0, "hole_mass_mₑ": 1.7, "hole_masses_by_direction_mₑ": {"along c": 0.69, "along a": 3.0, "along b": "over 50"}, "hole_density_of_states_mass_mₑ": 2.7, "effective_density_of_valence_states_at_300_K_per_cm3": 1.1e+20, "distance_to_the_next_valence_band_of_its_spin_eV": 0.26}, "structure": {"cell": {"a": 4.09, "b": 14.435, "c": 10.345}, "sites": [["Rb", "4c", 0, 0.2622, 0.25], ["Au", "4c", 0, 0.5609, 0.25], ["Pu", "4a", 0, 0, 0], ["S", "4c", 0, 0.9438, 0.25], ["S", "8f", 0, 0.3775, 0.536]], "relaxed_in": "r²SCAN+rVV10", "starting_structure": "a calculated one from the Alexandria database"}, "ground_state": {"method": "r²SCAN+rVV10", "program": "dft", "energy_above_hull_meV_per_atom": 0, "magnetic_order": "antiferromagnetic", "kind_of_order_is_decided_in_this_method": false}, "notes_on_the_results": {"notes": ["Electrons: 2.63 mₑ along a, 9.17 along c and over 2200 along b, with a harmonic mean of 6.13. Their density-of-states mass, with all bands and valleys, is 5.65 mₑ. At the edge's own wavevector, the next band of its spin lies 0.09 eV higher. Among the states within 0.1 eV of the edge, that vertical distance falls to zero.", "Holes: 0.69 mₑ along c, 3.05 along a and 30000 along b, with a harmonic mean of 1.68. Their density-of-states mass, with all bands and valleys, is 2.66 mₑ. At the edge's own wavevector, the next band of its spin lies 0.36 eV lower. Among the states within 0.1 eV of the edge, that vertical distance falls to about 0.26 eV.", "The gap of these bands, 0.27 eV, is well under HSE06's, 1.35, so their edges may be other states than the real ones, or have other shapes.", "The magnetic cell is twice as large as the crystal's primitive cell. That folds the bands, so the next band can be the same one, brought from another wavevector.", "The remaining notes are on the crystal's structure and ground state.", "The ground state's moments on plutonium are the spins alone, without the orbital moments that spin–orbit coupling brings. The real moments on plutonium, and their order, may be quite different, or they may vanish.", "The magnetic order is undecided, since the lowest states are too close to rank with confidence."]}, "run_times": {"this_property": ["r²SCAN+rVV10 single point with band energies, 5 runs (24 atoms, 72 k-points, spin-polarised): from 50 s (bands at 24 k-points) to 6.9 min (bands at 246 k-points) on 16 vCPUs, summing to 17 min.", "BoltzTraP2, band interpolation and Boltzmann transport (24 atoms, 18 bands, 381 irreducible k-points): 5 s on 4 vCPUs (AMD EPYC).", "Together these used 4.5 vCPU-hours."]}}